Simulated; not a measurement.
{"formula": "AgPb4O4Cl", "space_group": "P4/n", "property": "lattice thermal conductivity", "of": {"temperature_K": 600}, "method": {"name": "the phonons' Boltzmann equation with three-phonon, four-phonon and isotope scattering, and wave-like tunnelling between branches, on forces from r²SCAN+rVV10", "program": "The DFT code, phono3py 4.13 and FourPhonon 1.3, with our own scripts for the force constants", "known_error": "In our tests near 300 K, some in PBEsol, crystals that were too anharmonic for this method or had imaginary modes came out at 0.3 to 4 times the measured value."}, "notes": ["Wavevectors q are in the reciprocal axes of the conventional cell.", "The vibrations are calculated without spin–orbit coupling, which can shift them with such heavy atoms.", "The remaining notes are on the crystal's structure and ground state.", "r²SCAN+rVV10 puts Cu's and Ag's filled d levels too high, so such a compound's gap is typically 0.8 to 1.5 eV too narrow, and can close.", "With spin–orbit coupling a gap in r²SCAN+rVV10 is usually too narrow, so it needn't be nearer the real one than the gap without."], "caution": "Some of these results are doubtful; see the notes after them.", "values": {"conductivity_W_per_m_K": null}, "structure": {"origin_choice": 2, "cell": {"a": 8.156, "c": 6.251}, "sites": [["Ag", "2c", 0.25, 0.25, 0.0873], ["Pb", "8g", 0.063, 0.603, 0.2357], ["O", "8g", 0.0069, 0.8412, 0.081], ["Cl", "2c", 0.25, 0.25, 0.4943]], "relaxed_in": "r²SCAN+rVV10", "starting_structure": "a measured one from the Crystallography Open Database"}, "ground_state": {"method": "r²SCAN+rVV10", "program": "dft", "energy_above_hull_meV_per_atom": 11, "magnetic_order": "none"}, "notes_on_the_results": {"notes": ["The conductivity isn't settled, since in displacements as large as thermal motion's at 600 K the cubic forces are 30.5% of the harmonic ones, and we trust force constants of the lattice at rest only up to 30%. The fitted force constants give no imaginary phonon.", "Its phonons' widths are on average 16.0% of their frequencies, counting none as over 100%, where we trust this perturbation theory only up to 8%. Without four-phonon scattering, whose calculated rates are unsure once they are so high, the mean width would be 9.3%. Much of the heat would pass by tunnelling between modes, which this method overestimates in a crystal of weakly bound layers, chains or molecules. The solution itself came to 0.77 W/(m K), as a mean over directions. That and the figures below may be far off, and count as no values. In our tests, crystals that were too anharmonic mostly came out at 0.4 to 0.9 times their measured conductivities, but CuI at 4 times. The force constants were fitted to the forces in 70 randomly displaced supercells, with Born charges found by perturbation theory with r²SCAN.", "By direction, the solution came to 0.92 W/(m K) in the plane of a and b, and 0.45 along c. The lowest isn't settled, since much of it is tunnelling between modes, which this method overestimates across weakly bound layers or chains.", "The heat capacity is 1.93 MJ/(m³ K). In displacements as large as classical thermal motion's, the cubic forces are 30% of the harmonic ones. The strongest bonds set that figure, which says little of a loosely held atom. Over all the modes, most of which carry little heat, the phonons' widths are on average 16.0% of their frequencies, and would be 9.3% without four-phonon scattering. Four-phonon collisions make 26% of the scattering of those that carry the heat.", "Half of the heat is carried by phonons below 21 cm⁻¹, and nine tenths below 62, in a spectrum that reaches 559 and whose widest gap runs from 302 to 353. Half is carried by free paths of over 14 nm, in modes that hold 0.64% of the heat capacity. Half is carried by phonons that are faster than 1.3 km/s, and half by those that live longer than 9.7 ps. These medians follow whichever modes still carry the heat, so more scattering can raise them.", "By frequency, in steps of 20 cm⁻¹ from zero, the shares of the heat are 46, 35, 8, 3, 2, 1 and 0%, with 5% above 140. By branch, counted from the lowest at each wavevector, the first 6 carry 24, 28, 25, 4, 3 and 2%, and the other 54 together 15%.", "These are the 8 modes with the largest shares of the heat on this mesh of 343 wavevectors, each with its number of equivalent wavevectors, its frequency, speed and lifetime, and their joint share: branch 3 at q = (1/7, 0, 0), ×4, 15 cm⁻¹, 2.6 km/s, 23 ps, 5.8%; branch 3 at q = (1/7, 0, 1/7), ×8, 20 cm⁻¹, 1.8 km/s, 15 ps, 4.2%; branch 1 at q = (1/7, 0, 0), ×4, 8 cm⁻¹, 1.3 km/s, 63 ps, 4.1%; branch 2 at q = (1/7, 0, 0), ×4, 8 cm⁻¹, 2.1 km/s, 22 ps, 3.8%; branch 2 at q = (1/7, 1/7, 0), ×4, 11 cm⁻¹, 2.0 km/s, 26 ps, 3.6%; branch 2 at q = (1/7, 0, 1/7), ×8, 14 cm⁻¹, 1.4 km/s, 17 ps, 2.7%; branch 1 at q = (1/7, 0, 1/7), ×8, 12 cm⁻¹, 1.2 km/s, 20 ps, 2.5%; branch 3 at q = (1/7, 1/7, 1/7), ×8, 24 cm⁻¹, 1.9 km/s, 9.6 ps, 2.5%. The modes nearest Γ also stand for the longer waves that the mesh misses, so their shares, and those of the lowest frequencies, depend on the mesh. The four-phonon rates are sampled at random, so the lifetime and share of a mode that is scattered mostly that way can be far off.", "It would be 25% higher without four-phonon scattering, the same with one isotope of each element, and the same by relaxation times. Tunnelling between modes gives 36% of it, or 0.28 W/(m K), which is left out of the shares of the heat above. Our own correction for the longest sound waves, which phono3py's mesh samples poorly, gives 10% of the conductivity. In grains of 100 nm, whose walls scatter every phonon, it is 0.68 W/(m K), or 88% as much. That includes 0.28 W/(m K) of tunnelling, which was calculated again with the walls' scattering added to the modes' widths. Of the heat in those grains, tunnelling aside, half is carried below 24 cm⁻¹ and nine tenths below 72, and the lowest three branches carry 72%. Tunnelling isn't calculated again for the mean values without four-phonon scattering and with one isotope of each element, but is held at 0.28 W/(m K).", "By the fitted force constants, the lowest optical mode at Γ is 37 cm⁻¹, with 76% of its kinetic energy on Pb and 14% on Ag; and the lowest mode of the waves that double the cell, at Z, is 21 cm⁻¹, moving the atoms mostly perpendicular to c, with 73% of its kinetic energy on Pb and 19% on Ag. Under 40 cm⁻¹ the fit can be off by tens of cm⁻¹, and can hide a weak instability. A mode can be low because its atoms are heavy, so these shares needn't show which atom is held most loosely.", "At 600 K its phonons are strongly damped. Heat then also shifts their frequencies, which is left out, and can change the value by a third or more.", "A separate calculation of its harmonic spectrum, by frozen waves, found no imaginary mode at its own wavevectors."]}, "run_times": {"this_property": ["Drawing of randomly displaced supercells: 2 s on 4 vCPUs (AMD EPYC).", "r²SCAN+rVV10 single point, 74 runs: from 6 s (80 atoms, 2 k-points) to 48 s (100 atoms, 2×2×2 k-mesh) on 16 vCPUs (AMD EPYC), summing to 23 min.", "r²SCAN DFPT permittivity and Born charges with their ground state (20 atoms, 48 k-points, further k-points of its own for the field's response): 18 s on 16 vCPUs (AMD EPYC).", "phono3py and FourPhonon, phonon Boltzmann transport with three-phonon scattering and randomly sampled four-phonon processes, after a fit of force constants to given forces (20 atoms, 343 three-phonon q-points): 4.0 min on 16 vCPUs (Intel Xeon).", "Together these used 7.4 vCPU-hours."]}}